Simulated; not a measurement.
{"formula": "KTl2Zn2F7", "space_group": "I4/mmm", "property": "spin–orbit splittings at the band edges", "method": {"name": "r²SCAN with spin–orbit coupling", "program": "dft", "known_error": "In our tests on 11 semiconductors with no atom heavier than tellurium, r²SCAN's split-off energies were typically 5% under the measured ones (in Carrier and Wei, arXiv:cond-mat/0403409), while its gaps are usually too narrow, and its spin splittings have had only one test against measurement (Sakano et al., arXiv:1205.3005)."}, "notes": ["The bands, and so the gap, were made self-consistent with spin–orbit coupling, with no atom moved.", "The crystal has an inversion, which with time reversal keeps every level twofold, so no band's spins are split.", "Coordinates of k are in the reciprocal axes of the conventional cell.", "The remaining notes are on the crystal's structure and ground state.", "Without spin–orbit coupling, the gap in r²SCAN of a halide of Tl or Pb is typically about 10% too narrow.", "With spin–orbit coupling a gap in r²SCAN is usually too narrow, so it needn't be nearer the real one than the gap without."], "values": {"r²SCAN_gap_without_the_coupling_eV": 4.33, "r²SCAN_gap_with_the_coupling_eV": 4.1, "valence_top_at": "near k = (0.48, 0, 0)", "conduction_bottom_at": "near k = (0.46, 0, 1)", "valence_spin_splitting_meV": 0, "valence_spin_splitting_coefficient_α_eV_Å": 0, "conduction_spin_splitting_meV": 0, "conduction_spin_splitting_coefficient_α_eV_Å": 0}, "structure": {"cell": {"a": 4.077, "c": 22.045}, "sites": [["K", "2a", 0, 0, 0], ["Tl", "4e", 0, 0, 0.1849], ["Zn", "4e", 0, 0, 0.4082], ["F", "2b", 0, 0, 0.5], ["F", "4e", 0, 0, 0.3178], ["F", "8g", 0, 0.5, 0.0901]], "relaxed_in": "r²SCAN", "starting_structure": "a calculated one, made by putting other elements into a structure from the Materials Project or the Crystallography Open Database and relaxing it with the learned potential PET-OMat"}, "ground_state": {"method": "r²SCAN", "program": "dft", "energy_above_hull_meV_per_atom": 0, "magnetic_order": "none"}, "notes_on_the_results": {"notes": ["Without the coupling, neither edge is a threefold level that lies clear of the other bands, so no split-off energy is given."]}, "run_times": {"this_property": ["r²SCAN+SOC single point with band energies (12 atoms, 49 k-points, with a search for the band edges over many further k-points): 14 s on 16 vCPUs (Intel Xeon)."]}}